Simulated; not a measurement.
{"formula": "Na2Cr2TaSe6", "space_group": "C2/m", "property": "orbital make-up of the electronic states", "method": {"name": "r²SCAN, with Löwdin's projections of the states", "program": "our DFT code", "known_error": "In our tests on 61 crystals, our DFT code and VASP agreed within 0.05 eV on a centre and 1 point on a share nine times in ten, but another choice of orbitals often changes a share by 10 to 60% of itself, and typically moves a centre by 0.1 eV, or by 0.3 for an early metal's d and 0.7 for a metal's p."}, "notes": ["Our DFT code projects the states on free atoms' orbitals, made orthogonal by Löwdin's method, and our own script averages over energy, so counts and shares are approximate.", "A shell's centre is the mean energy of the middle 80% of its filled states, over all its element's atoms, and its marks are the means around their 10% and 90% points. Its count includes its share of the bonds, so a formally empty shell has one too.", "Energies are from the valence-band top, and states are counted down to −17 eV. A shell may have gaps between its marks, so its centre is a mean and needn't be a level. Weight in a distant band can pull a mark far out, and the centre too.", "The shares of the highest filled and the lowest empty state are means over any states that are degenerate with them. Those within 0.3 eV can differ, since a flatter band nearby can outweigh that state.", "The rest of the states lies in shells that aren't named, such as most elements' outer s, or in no orbital, as between the atoms. Most metals' empty p shells aren't projected on, so their neighbours' counts and shares take in part of that weight.", "These states are calculated without spin–orbit coupling, which would split Se 4p and Ta 5d.", "The remaining notes are on the crystal's structure and ground state.", "r²SCAN can choose the wrong magnetic order, or give one to a crystal that really has none."], "caution": "The crystal's structure or ground state is in some doubt; see the notes after the results.", "structure": {"cell": {"a": 6.37, "b": 11.344, "c": 7.304, "beta": 107.03}, "sites": [["Na", "4g", 0, 0.1665, 0], ["Cr", "4h", 0, 0.3338, 0.5], ["Ta", "2c", 0, 0, 0.5], ["Se", "4i", 0.267, 0, 0.2915], ["Se", "8j", 0.2326, 0.1711, 0.7028]], "relaxed_in": "r²SCAN", "starting_structure": "a calculated one from the Alexandria database"}, "values": {"filled_shells": {"Cr 3d": {"electrons_per_atom": 4.7, "centre_eV": -2.88, "lower_mark_eV": -5.2, "upper_mark_eV": -1.7}, "Ta 5d": {"electrons_per_atom": 3.6, "centre_eV": null, "lower_mark_eV": null, "upper_mark_eV": -0.3}, "Se 4p": {"electrons_per_atom": 4.7, "centre_eV": -3.58, "lower_mark_eV": -5.3, "upper_mark_eV": -1.8}}, "shares_within_0.3_eV_of_the_valence_band_top_percent": {"Ta 5d": 56, "Se 4p": 21, "Cr 3d": 16, "the rest": 7}, "shares_within_0.3_eV_of_the_conduction_band_bottom_percent": {"Ta 5d": 45, "Cr 3d": 26, "Se 4p": 22, "the rest": 7}, "shares_of_the_highest_filled_state_percent": {"Ta 5d": 51, "Se 4p": 29, "Cr 3d": 15, "the rest": 5}, "shares_of_the_lowest_empty_state_percent": {"Ta 5d": 40, "Cr 3d": 34, "Se 4p": 18, "the rest": 8}, "other_spins_edge_below_the_valence_band_top_eV": 0.88, "other_spins_edge_above_the_conduction_band_bottom_eV": 0.07, "top_and_bottom_have_opposite_spins": false}, "ground_state": {"method": "r²SCAN", "program": "our DFT code", "energy_above_hull_meV_per_atom": 59, "magnetic_order": "ferromagnetic", "kind_of_order_is_decided_in_this_method": false}, "notes_on_the_results": {"notes": ["Part of Ta 5d lies far down, among the s bands, which pull its lower mark down to −9.3 eV, and can pull its centre too, which comes out at −3.72 eV, so neither is given as a value.", "The remaining notes are on the crystal's structure and ground state.", "The magnetic order is undecided, since the lowest states are too close to rank with confidence.", "Calculated moments can open a gap as narrow as this crystal's in one that is really a metal, as r²SCAN's do in TaSe₂, though a real gap may also be wider."]}, "run_times": {"this_property": ["Our DFT code, r²SCAN single point with density of states (11 atoms, 180 k-points, 968-point k-mesh for the density of states, spin-polarised): 1.8 min on 16 vCPUs (Intel Xeon)."]}}